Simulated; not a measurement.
{"formula": "Sc3Ru2RhSn3", "space_group": "P-62m", "property": "optical response and colour of a metal", "method": {"name": "r²SCAN", "program": "dft", "known_error": "In our tests on 21 metals, its reflectance near 633 nm missed the measured one by 4 percentage points in the median, but by 19 to 28 in copper, TiN and AuAl₂, and in an earlier test by 38 in VN."}, "notes": ["The spectrum is that of independent particles, without local fields or spin–orbit coupling. The free electrons' damping isn't calculated, but taken as 0.1 eV. The transitions between bands are smeared by 0.1 eV, and their lifetimes, which would smooth peaks and dips, are left out.", "A reflectance is a flat surface's at normal incidence, and the colour is that of its mirror reflection in daylight. They and ε are means over polarisations. The film is free-standing and has that mean ε, and the sunlight is AM1.5G. The sphere is far smaller than the wavelength, and a value for a range is a mean over photon energy. The dip is the lowest clear local minimum from 390 to 750 nm, and its place is only rough.", "The lowest plasmon is taken as the first energy at which ε₁ rises through zero with an ε₂ under 2, or under 5 if that zero is sharp. The strongest peak of energy loss can lie far higher. Over 8 eV ε₁ often grazes zero, so the plasmon can be many eV wide, and another zero could have counted. Its energy hasn't been tested against measurement."], "values": {"unscreened_plasma_energy_of_free_electrons_eV": 3.21, "least_unscreened_plasma_energy_over_polarisations_eV": 2.78, "polarisation_of_plasmon_and_onset": "along c", "lowest_plasmon_eV": 15.98, "interband_onset_eV": null, "reflectance_percent": {"450 nm": 51, "550 nm": 45, "633 nm": 47, "650 nm": 45}, "permittivity_at_633_nm": {"ε1": 12, "ε2": 18}, "dip_in_reflectance": {"wavelength_nm": 740, "reflectance_percent": 39}, "interband_ε2": {"0.5 eV": 71, "0.75 eV": 19, "1 eV": 18, "1.25 eV": 16, "1.5 eV": 14, "2 eV": 19, "3 eV": 16, "5 eV": 11}, "colour_CIELAB": {"L*": 74, "a*": 2, "b*": -4, "C*": 4}, "sunlight_absorbed_by_an_opaque_piece_percent": 50, "daylight_through_a_10_nm_film_percent": 24, "width_of_hyperbolic_range_eV": 0.0, "absorption_of_a_small_sphere_in_water_um2_per_um3": {"400 to 700 nm": 11, "700 to 1350 nm": 7.0}, "mean_interband_ε2_from_800_to_2500_nm": 22}, "structure": {"cell": {"a": 7.547, "c": 3.397}, "sites": [["Sc", "3f", 0.3918, 0, 0], ["Ru", "2d", "1/3", "2/3", 0.5], ["Rh", "1a", 0, 0, 0], ["Sn", "3g", 0.7219, 0, 0.5]], "relaxed_in": "r²SCAN", "starting_structure": "a calculated one from the Alexandria database"}, "ground_state": {"method": "r²SCAN", "program": "dft", "energy_above_hull_meV_per_atom": 74, "magnetic_order": "none"}, "notes_on_the_results": {"notes": ["The free electrons' plasma energy is 3.21 eV (2.8 across c and 3.9 along c). The plasmon is given for light polarised along c, where the crystal conducts best. That polarisation's ε₁ first rises through zero at 1.22 eV, but with an ε₂ of 12 that is too damped to count as a plasmon. The lowest zero that is sharp, or has little loss, is the plasmon at 15.98 eV.", "Up to 8 eV, the mean ε₂ of the transitions between bands has a local peak of 21 at 2.7 eV. For light polarised along c, the ε₂ of the transitions between bands is already over 1 at 0.3 eV, the lowest energy that is looked at, so no onset is given. A clear window, in which it stays under 1 just above the plasmon, is looked for only where the plasmon lies under 5 eV.", "At 633 nm, depending on the polarisation, it reflects 48% across c and 45% along c, a contrast of 3 points.", "Between 0.5 and 5 eV, a small sphere of it in water absorbs with its most prominent peak at 1.52 eV, where its cross-section for each volume is 8.8 μm² per μm³ and ε is 3.8 + 12i for the polarisation that absorbs most. By 5 eV that cross-section has risen further, to 50. The sphere's plasmon needs ε₁ near −3.5 and a small ε₂.", "From 0.94 eV to 1.22 eV, ε₁ is negative for one polarisation and positive for another, and that is the widest of several such stretches. But to count as hyperbolic it has to be larger in size than ε₂ in both, and no such range is 0.05 eV wide. Within that stretch it comes nearest at 1.15 eV, where ε is 4.0 + 18i across c and −3.1 + 13i along c."]}, "run_times": {"this_property": ["r²SCAN single point with independent-particle optics (9 atoms, 468 k-points, 143 bands, k·p interpolation between the k-points): 99 s on 4 vCPUs (AMD EPYC)."]}}